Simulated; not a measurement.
{"formula": "TlHgGaF6", "space_group": "P312", "property": "point defect", "of": {"defect": "interstitial F"}, "method": {"name": "r²SCAN supercell at one k-point, searched from several starting structures in PBEsol, corrected for its size, and set against HSE06's band edges", "program": "VASP 6.6.1, with our DFT code for the band edges and the permittivity, and pydefect 0.10.1 for the correction"}, "notes": ["Charges from +1 to −1 were calculated, in a supercell of 54 atoms whose images lie 9.9 Å apart. There, at one mean-value k-point, away from Γ, VASP relaxed nine defect structures with PBEsol, and then, with r²SCAN, the best at each charge that the defect held. A relaxation stops, often at its first step in the second functional, once it is predicted to gain under 4 meV more in the first or 8 meV in the second, and that gain is counted. One that runs out of steps may have up to 50 meV left. The size correction (after Kumagai and Oba) uses a static permittivity of 8.3 to 15.1 by axis.", "The band edges are HSE06's, by our DFT code, 3.9 eV apart. Aligned by the mean electrostatic potential, HSE06's valence-band top lies 0.43 eV below r²SCAN's, and its conduction-band bottom 0.48 eV above r²SCAN's, whose gap is 2.99 eV with the supercell's settings. These values leave out spin–orbit coupling, which narrows the ground state's gap by 0.03 eV. Unless it is said below, a deep level stays put while those edges move, so its depth changes by that edge's shift.", "Only its likeliest places were calculated, so a lower one may have been missed. Only the nearest neighbours are listed, so longer bonds may be left out.", "The remaining notes are on the crystal's structure and ground state.", "Without spin–orbit coupling, the gap in r²SCAN of a halide of Tl or Pb is typically about 10% too narrow."], "caution": "Some of these results are doubtful; see the notes after them.", "values": {"stable_charges": null, "transition_levels": null, "formation_energy_with_fermi_level_at_valence_band_top_eV": null, "formation_energy_with_fermi_level_in_mid_gap_eV": null}, "structure": {"cell": {"a": 5.726, "c": 5.65}, "sites": [["Tl", "1a", 0, 0, 0], ["Hg", "1d", "1/3", "2/3", 0.5], ["Ga", "1f", "2/3", "1/3", 0.5], ["F", "6l", 0.4016, 0.0525, 0.6914]], "relaxed_in": "r²SCAN", "starting_structure": "a calculated one from the Alexandria database"}, "ground_state": {"method": "r²SCAN", "program": "our DFT code", "energy_above_hull_meV_per_atom": 36, "magnetic_order": "none"}, "notes_on_the_results": {"notes": ["The defect's levels aren't settled, since at a charge of +1 the whole cell rearranged. Started from the same rearrangement, the perfect supercell gains nothing that matters in PBEsol, so the rearrangement is the defect's own, and reaches too far for this cell.", "The study goes on without counting those runs of the defect, so none of the numbers below is settled. As the Fermi level rises through the gap, the defect's charge goes from 0 to −1. (0/−1) lies 1.46 eV above the valence-band top and 2.43 eV below the conduction-band bottom: its hole traps itself on a single Tl (one with 6 F neighbours). That comes from the closed shell's own orbital, counted from the band edge, which avoids the self-interaction that spreads such a carrier. This level moves with that edge, so HSE06's shift is no part of its depth. A missing state could only deepen the acceptor level.", "At a charge of −1, it has 2 Hg at 2.29 Å. At a charge of 0 the defect has the trapped hole. 55% of its orbital is on one Tl, with 11% on one F nearby. The Tl's 6 bonds to F, of 2.66 to 2.83 Å, change by between −0.24 and +0.21 Å. The Tl moves 0.42 Å relative to those neighbours.", "Formation energy, not settled: −0.17 eV with the Fermi level in mid-gap (0.32 eV at the valence-band top and −2.12 eV at the conduction-band bottom), under the conditions of growth that favour the defect most, with a chemical potential, counted from the element at 0 K, of −1.92 eV for F, in equilibrium with solid TlGaF₄ (structure by analogy), solid GaF₃ from the Materials Project and solid Tl₂F₅ (structure by analogy). Under the conditions that favour it least, it costs 0.21 eV more. Where the energy is below zero, the defect would form until it had moved the Fermi level. These energies put the crystal 36 meV per atom above its competing phases of other formulas, so it is taken as level with them, which narrows the chemical potentials' range or fixes them.", "At a charge of 0 the defect can capture an electron from the conduction-band bottom, which frees 2.43 eV. Its luminescence isn't settled, since its levels aren't, so these numbers are only for information. The atoms then move, by 9.0 amu^½ Å in mass-weighted distance, and give 1.28 eV to phonons, so the emission peaks at 1.16 eV. Of that relaxation, 0.47 eV is the correction for the cell's size, mostly for the ions' polarisation beyond it. The motion and its forces are only those within the cell. By the forces that set off that motion, the phonons' mean energy is 35 meV, and so the Huang–Rhys factor is 36. That makes the band 0.50 eV wide at half its height in the cold, and 0.65 eV at 300 K. The two states' parabolas cross 0.26 eV up, which is the classical barrier to capture without light. Any error in HSE06's gap passes into these energies.", "At a charge of +1 at least one starting structure didn't settle, or rearranged the whole cell, and is left out.", "These further numbers aren't settled. Another state at a charge of +1 isn't counted, since the whole cell rearranged. If it is counted, then by r²SCAN's own states, at +1, 0 and −1, without the trapped one, (+1/−1) lies 1.11 eV above the valence-band top."], "on_the_method": {"known_error": "This sort of defect wasn't checked systematically, but donors' levels deeper than 0.1 eV were 0.4 eV from measured ones on average, and anion vacancies' 0.6 eV; formation energies were 0.5 eV off for Schottky and Frenkel pairs, nearly all in halides, and a like calculation of neutral oxygen vacancies was 0.8 eV off."}}, "run_times": {"this_property": ["Our DFT code, r²SCAN single point (9 atoms, 7×7×7 k-mesh): 8 s on 4 vCPUs (AMD EPYC).", "Our DFT code, HSE06 single point with band energies (9 atoms, 4×4×4 k-mesh, bands at 1 k-point): 15 s on 16 vCPUs (AMD EPYC).", "Our DFT code, r²SCAN single point with band energies (9 atoms, 5×5×5 k-mesh, bands at 4 k-points): 5 s on 4 vCPUs (AMD EPYC).", "Our DFT code, r²SCAN DFPT Γ-point phonons, permittivity and Born charges with their ground state (9 atoms, 4×4×4 k-mesh, further k-points of its own for the field's response): 11 s on 16 vCPUs (AMD EPYC).", "pydefect, finite-size charge corrections, 18 runs: 2 to 3 s each on 4 vCPUs (AMD EPYC), summing to 40 s.", "Its runs, timed or not, include those on the perfect crystal, and any on an element, but not those behind its hull of competing phases."]}}